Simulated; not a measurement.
{"formula": "Mo2Fe3Ge", "space_group": "R-3m", "property": "magnetic ground state among collinear orders", "method": {"name": "r²SCAN", "program": "dft", "known_error": "On metals of V to Ni other than oxides and halides in our tests, it told rightly whether a magnet has a net moment or is an antiferromagnet in 82 of 96, made strong magnets' net moments 14% too large on average, and gave moments to 13 of 22 that have no magnetic order. Its competing phases and elements may have used any of our builds. Put on one zero, their energies agreed within 0.13 meV per atom in nine of ten, but about one magnetic run in fifty ended in another state."}, "notes": ["The moments are spins alone, and a site's is that within a sphere whose radius is about 0.4 of its atom's shortest bond.", "The polarisation is averaged over about 0.1 eV.", "Moments that are too large can reverse the polarisation's sign, as they do in iron.", "r²SCAN puts the magnetic metals Cr, Fe and Co too low in energy beside many of their compounds, so one that has been made can seem unstable, most of all where that element is among its competing phases.", "In our tests r²SCAN made most magnetic metals' net moments too large, a few by over half. A weak moment can be several times too large, and even a large one may not be real."], "caution": "Some of these results are doubtful; see the notes after them.", "values": {"magnetic_order": "ferromagnetic", "kind_of_order_is_decided_in_this_method": true, "net_moment_μB_per_formula_unit": 7.74, "magnetisation_T": 1.14, "site_moments_μB": {"Mo": 0.06, "Fe": 2.63, "Ge": -0.06}, "spin_polarisation_at_fermi_level_percent": 25, "list_of_orders": [{"order": "parallel spins", "energy_meV_per_magnetic_atom": 0}, {"order": "spins opposed in none of the Fe–Fe pairs at 2.38 Å and half at 4.25 Å", "energy_meV_per_magnetic_atom": 7.5}, {"order": "spins opposed in none of the Fe–Fe pairs at 2.38 Å and all at 4.25 Å", "energy_meV_per_magnetic_atom": 21}, {"order": "spins opposed in 1/3 of the Fe–Fe pairs at 2.38 Å and 1/3 at 4.25 Å", "energy_meV_per_magnetic_atom": 167}]}, "structure": {"cell": {"a": 4.767, "c": 12.064}, "sites": [["Mo", "6c", 0, 0, 0.3751], ["Fe", "9d", 0.5, 0, 0.5], ["Ge", "3a", 0, 0, 0]], "relaxed_in": "r²SCAN", "starting_structure": "a calculated one from the Alexandria database"}, "ground_state": {"method": "r²SCAN", "program": "dft", "energy_above_hull_meV_per_atom": 57}, "notes_on_the_results": {"notes": ["By their coarse meshes of k-points, the list's energies can be several meV off.", "This is the lowest state found from ten collinear starts. The list's distances and energies, per Fe, are from rougher runs with fewer k-points, on the structure relaxed from parallel spins. With the two compared states relaxed and with the full k-points, the best other state lies 5.8 meV per Fe higher. The best other state turns over less often than the simplest orders do, as with two layers up and two down, or unevenly, as with one spin in four. Against parallel spins, the lowest of the simplest lies at +20 meV per Fe with the full k-points. The list leaves out further states, from +185 up."]}}